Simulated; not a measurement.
{"step": "CCHCHCHCCHC* → CCHCHCHC* + CHC*", "face": "Ir(111)", "about": "Part of a network of reactions for the thermal atomic layer deposition of Ir on itself. The slab was cut from the crystal at rev-vdW-DF2's lattice (a = 3.859 Å), and is 11.1 Å thick, with its lowest 67% of atoms held. In rev-vdW-DF2's tests of this slab with Cl, CO and an adatom, a finer k-mesh than the energies' moved an energy of adsorption by up to 0.02 eV (1.0%), a wider cell (where the site was the same) by 0.05 eV (2.3%), and more held layers by 0.06 eV (2.9%), where the percentages are of those energies' mean size.", "method": "Plane-wave PAW DFT in our DFT code. rev-vdW-DF2 made the structures and vibrations, from starts that learned potentials proposed, and r²SCAN+rVV10, optB88-vdW and RPBE are single points on those structures. optB88-vdW is close kin to rev-vdW-DF2, so their agreement shows little, and RPBE has no dispersion, so it binds large fragments too weakly. A star marks what is adsorbed. Each fragment is alone in its cell on a clean face, where a film that grows is crowded and rough. Energies are electronic, with no zero-point energy unless they say so. The slab is Ir96, with its lowest 64 atoms held, in a cell of 1.03 nm² by 30 Å, with a dipole correction. Its k-mesh is 2×2 shifted for structures and 3×3 shifted for energies, which are extrapolated from a Gaussian smearing of 0.2 eV. Each energy had a search for lower electronic states. rev-vdW-DF2's also tested for a magnet, and the other methods have spin only where it found one. Wavenumbers are with the slab held still, so by the reduced mass the stretch of a bond to one of its atoms is too low, by up to about half where that atom is much the lighter. Reactants and products are each at their lowest found, and apart, from runs that aren't among those timed here. Atoms count as bonded within 1.22 times the sum of their covalent radii plus 0.1 Å, and hollows of different stacking aren't told apart.", "search": "The learned potential PET-MAD began 18 scans and 40 guesses with the bonds half made, and refined the lowest, which it also tried at 24 other places. Another learned potential climbed from 32 copies of the lowest tops. DFT tried 3 of the lowest paths, and a lower one may exist. Moves between sites and conformers are taken to be faster than the step. One calculator jumped between all these structures, which is the likely cause of any warning on its trajectory's energy.", "known_errors": ["Against 15 barriers of small molecules on Ru, Rh, Ir and NiAl, derived from measurements (three are those of functionals that match molecular beams, one of them RPBE), the mean absolute error was 0.41 eV (46% of the mean size) in rev-vdW-DF2, 0.50 (55%) in r²SCAN+rVV10, 0.35 (39%) in optB88-vdW and 0.16 (18%) in RPBE. On average rev-vdW-DF2 put the 7 from the gas 0.56 eV (77%) too low, the 5 splittings on the surface 0.29 eV (31%) too low and the 3 recombinations 0.28 eV (22%) too high. In rev-vdW-DF2, 29 differences between them of over 0.2 eV (0.87 on average) were 58% off, and 86% had the right sign. So rev-vdW-DF2 missed our pass mark (0.2 eV and 25%, with differences under 50% off and 85% right in sign). RPBE met it. Trends between faces are barely tested. No measured case had a halogen, a precursor or a large ligand, or was on Mo or a silicide.", "A random 162 steps were searched again on PET-MAD alone, about three times as hard and from another seed. In rev-vdW-DF2 its top was over 0.1 eV lower (about 14% of a typical barrier) in 24, and that much higher in 11. Only 10 of the lower ones were converged saddles that lead to the products, and those were at most 0.5 eV lower.", "As a test of the program alone, VASP made r²SCAN+rVV10 single points on the same structures for 1099 steps of smaller fragments without spin. Its barriers differed from our DFT code's by a mean 0.004 eV (0.6% of their mean size), and by at most 0.03."], "outcome": "The top is a saddle that was converged on DFT's forces, with a negative curvature along its mode. DFT relaxations from its two sides gave the structures before and after it. Those could stop at 0.05 eV/Å, so either may be a shelf and no true minimum.", "top_above_the_reactants_eV": {"rev-vdW-DF2": 1.61, "r²SCAN+rVV10": 1.73, "optB88-vdW": 1.56, "RPBE": 1.52, "range": "0.21 eV, 13% of their mean size (0.17 eV without RPBE)"}, "reaction_energy_eV": {"rev-vdW-DF2": 0.33, "r²SCAN+rVV10": 0.31, "optB88-vdW": 0.27, "RPBE": 0.14, "range": "0.19 eV, 72% of their mean size (0.06 eV without RPBE)", "signs": "agree"}, "rates": {"about": "By transition-state theory, at kT/h over the highest in free energy of the top and the two sides, with no tunnelling, diffusion or count of equivalent paths. Where two fragments meet, a constant is per site, and is to be multiplied by both coverages. The adsorbate's atoms vibrate harmonically on a rigid slab, with imaginary modes and those under 50 cm⁻¹ raised to that, which understates the entropy of what is loosely bound.", "°C": [200, 300, 400], "forward": {"rev-vdW-DF2_zero_point_change_to_the_top_eV": -0.13, "rev-vdW-DF2_prefactor_over_the_top_at_300_°C_per_s": "7.9e+13", "log10_rate_constant_per_s": {"rev-vdW-DF2": [-2.0, 0.9, 3.0], "r²SCAN+rVV10": [-3.3, -0.1, 2.1], "optB88-vdW": [-1.4, 1.4, 3.4], "RPBE": [-1.1, 1.7, 3.6], "range": [2.2, 1.8, 1.5], "range_without_RPBE": [1.9, 1.5, 1.3]}}, "backward": {"rev-vdW-DF2_zero_point_change_to_the_top_eV": -0.03, "rev-vdW-DF2_prefactor_over_the_top_at_300_°C_per_s": "3.2e+12", "log10_rate_constant_per_s": {"rev-vdW-DF2": [-0.8, 1.5, 3.2], "r²SCAN+rVV10": [-2.3, 0.3, 2.2], "optB88-vdW": [-0.9, 1.5, 3.2], "RPBE": [-1.9, 0.6, 2.4], "range": [1.5, 1.2, 1.0], "range_without_RPBE": [1.5, 1.2, 1.0]}}}, "in_rev-vdW-DF2": {"apart": {"CCHCHCHCCHC*": "C to 3 Ir (×2); C to 1 Ir (×4); C to 2 Ir", "CHC*": "C to 3 Ir; C to 2 Ir", "CCHCHCHC*": "C to 3 Ir (×2)"}, "along_the_path": {"before": {"eV_against_the_top_on_the_structures_mesh": -1.59, "parting_C2–C4_Å": 1.44, "bonded": "C to 3 Ir (×2); C to 1 Ir (×4); C to 2 Ir"}, "top": {"eV_against_the_top_on_the_structures_mesh": 0.0, "parting_C2–C4_Å": 2.1, "bonded": "C to 3 Ir (×3); C to 1 Ir (×3)"}, "after": {"eV_against_the_top_on_the_structures_mesh": -0.96, "parting_C2–C4_Å": 3.06, "bonded": "C to 3 Ir (×3); C to 2 Ir"}}, "at_the_top": {"bonds_to_the_slab_Å": {"C1–Ir(s)": [1.99, 2.04, 2.26], "C2–Ir(s)": [2.09], "C4–Ir(s)": [1.99, 2.06, 2.19], "C5–Ir(s)": [2.43], "C9–Ir(s)": [2.42], "C11–Ir(s)": [1.98, 2.0, 2.1]}, "own_bonds_Å": {"C1–C2": 1.36, "C4–C5": 1.43, "C5–C7": 1.41, "C7–C9": 1.41, "C9–C11": 1.43}, "bader_charge_e": -0.93, "bader_charges_e": {"C1": -0.32, "C2": -0.17, "C4": -0.33, "C5": -0.04, "C7": 0.01, "C9": -0.03, "C11": -0.37}, "work_function_eV": {"clean": 5.75, "with_it": 4.58}, "d_band_centre_of_the_bonded_atoms_when_clean_eV": -2.13, "largest_move_of_a_slab_atom_Å": 0.17, "wavenumbers_cm-1": "473i 94 196 210 271 289 351 393 411 416 448 491 513 541 571 631 719 833 848 900 907 987 1115 1184 1197 1311 1330 1413 1417 3060 3068 3088 3152", "structure_Å": "C1 0.00 0.00 1.38; C2 -0.94 -0.67 2.09; H3 -1.03 -1.21 3.03; C4 -2.84 -0.10 1.41; C5 -3.80 -0.50 2.39; H6 -3.65 -1.45 2.92; C7 -4.79 0.38 2.88; H8 -5.44 0.02 3.67; C9 -5.04 1.67 2.36; H10 -5.78 2.30 2.87; C11 -4.27 2.26 1.31; Ir(s) -1.55 -1.06 0.13; Ir(s) 1.25 -0.98 0.09; Ir(s) -0.15 1.49 0.07; Ir(s) -4.32 -1.01 0.07; Ir(s) -2.86 1.44 0.15; Ir(s) -5.71 1.40 0.05; Ir(s) -4.28 3.82 0.09"}}, "run_times": ["a search for a fragment's poses with the learned potential PET-MAD (107 atoms): 823 s on 16 vCPUs (AMD EPYC).", "a search for a step's saddles with the learned potential PET-MAD (107 atoms): 1,696 s on 16 vCPUs (AMD EPYC).", "rev-vdW-DF2 search for a saddle and its ends in our DFT code, with the learned potential PET-MAD choosing the steps, 2 runs (107 atoms): 1,052 to 1,458 s each on 16 vCPUs (AMD EPYC).", "rev-vdW-DF2 relaxation of a slab in our DFT code (96 atoms): 58 s on 16 vCPUs (AMD EPYC).", "rev-vdW-DF2 single point on a slab in our DFT code, with a search for lower electronic states, 3 runs (96 to 107 atoms): 37 to 752 s each on 16 vCPUs (AMD EPYC, Intel Xeon).", "r²SCAN+rVV10 single point on a slab in our DFT code, with a search for lower electronic states, 2 runs (96 to 107 atoms): 276 to 381 s each on 16 vCPUs (AMD EPYC).", "optB88-vdW single point on a slab in our DFT code, with a search for lower electronic states, 2 runs (96 to 107 atoms): 70 to 142 s each on 16 vCPUs (AMD EPYC).", "RPBE single point on a slab in our DFT code, with a search for lower electronic states, 2 runs (96 to 107 atoms): 52 to 87 s each on 16 vCPUs (AMD EPYC).", "searches for saddles and their ends with a learned potential, and not DFT (107 atoms): 16 s on one shared H100.", "rev-vdW-DF2 force constants of an adsorbate by finite differences in our DFT code, 2 runs (107 atoms): 1,216 to 1,364 s each on 16 vCPUs (AMD EPYC)."]}